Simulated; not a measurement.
{"formula": "VFePd6", "space_group": "P4/mmm", "property": "magnetic ground state among collinear orders", "method": {"name": "r²SCAN", "program": "dft", "known_error": "On metals of V to Ni other than oxides and halides in our tests, it told rightly whether a magnet has a net moment or is an antiferromagnet in 82 of 96, made strong magnets' net moments 14% too large on average, and gave moments to 13 of 22 that have no magnetic order. Its competing phases and elements may have used any of our builds. Put on one zero, their energies agreed within 0.13 meV per atom in nine of ten, but about one magnetic run in fifty ended in another state."}, "notes": ["The moments are spins alone, and a site's is that within a sphere whose radius is about 0.4 of its atom's shortest bond.", "A label such as Pd2 counts that element's sites, in the structure's order.", "The polarisation is averaged over about 0.1 eV.", "Moments that are too large can reverse the polarisation's sign, as they do in iron.", "r²SCAN puts the magnetic metals Cr, Fe and Co too low in energy beside many of their compounds, so one that has been made can seem unstable, most of all where that element is among its competing phases.", "In our tests r²SCAN made most magnetic metals' net moments too large, a few by over half. A weak moment can be several times too large, and even a large one may not be real."], "caution": "Some of these results are doubtful; see the notes after them.", "structure": {"cell": {"a": 3.857, "c": 7.767}, "sites": [["V", "1a", 0, 0, 0], ["Fe", "1b", 0, 0, 0.5], ["Pd", "1c", 0.5, 0.5, 0], ["Pd", "1d", 0.5, 0.5, 0.5], ["Pd", "4i", 0, 0.5, 0.2495]], "relaxed_in": "r²SCAN", "starting_structure": "a calculated one from the Alexandria database"}, "values": {"magnetic_order": "ferromagnetic", "kind_of_order_is_decided_in_this_method": true, "net_moment_μB_per_formula_unit": 5.96, "magnetisation_T": 0.6, "site_moments_μB": {"V": 1.55, "Fe": 3.62, "Pd2": 0.26, "Pd3": 0.13}, "spin_polarisation_at_fermi_level_percent": 17, "list_of_orders": [{"order": "parallel spins", "energy_meV_per_magnetic_atom": 0}, {"order": "spins opposed in 1/4 of the V–V pairs at 3.86 Å and none of the Fe–V pairs at 3.88 Å", "energy_meV_per_magnetic_atom": 29}, {"order": "spins opposed in none of the V–V pairs at 3.86 Å and half of the Fe–V pairs at 3.88 Å", "energy_meV_per_magnetic_atom": 34}, {"order": "spins opposed in all of the V–V pairs at 3.86 Å and none of the Fe–V pairs at 3.88 Å", "energy_meV_per_magnetic_atom": 39}, {"order": "Fe opposed to V (spins opposed in none of the V–V pairs at 3.86 Å and all of the Fe–V pairs at 3.88 Å)", "energy_meV_per_magnetic_atom": 52}]}, "ground_state": {"method": "r²SCAN", "program": "dft", "energy_above_hull_meV_per_atom": 1}, "notes_on_the_results": {"notes": ["By their coarse meshes of k-points, the list's energies can be several meV off.", "This is the lowest state found from 12 collinear starts. The list's distances and energies, per V or Fe atom, are from rougher runs with fewer k-points, on the structure relaxed from parallel spins. With the two compared states relaxed and with the full k-points, the best other state of short period (spins opposed in none of the V–V pairs at 3.86 Å and half of Fe–V at 3.88 Å) lies 31 meV per V or Fe atom higher. An order that turns over less often, as with two layers up and two down, or unevenly, as with one spin in four, lies closer to parallel spins, at +29 meV per V or Fe atom in the rougher runs, but isn't counted as the best other state. The list leaves out further states, from +34 up."]}}